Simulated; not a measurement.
{"title": "The residual resistivity of NiSi2 (fluorite) with Al on sites of Si, 12.1 for each 100 of all its sites, which is 18% of its Si sites", "composition, at.%": {"Ni": 33.3, "Si": 54.6, "Al": 12.1}, "the perfect crystal": "NiSi2 (fluorite), Fm-3m (225)", "series": ["The residual resistivity of NiSi2 (fluorite) with Al on sites of Si", "The residual resistivity of NiSi2 (fluorite) with defects, about 12 for each 100 of all the crystal's sites", "The residual resistivity of silicides with Al on sites of Si, about 12 for each 100 of all the crystal's sites"], "method": "The Kubo–Greenwood formula, summed by our own script on the levels and velocities of plane-wave PAW DFT in VASP 6.6.1, in r²SCAN, PBEsol and LDA, all on structures that PBEsol relaxed at 400 eV on 2×2×2 k-points. Each method has one self-consistent run on each cell, on 8 other inequivalent k-points, at 400 eV, with a Gaussian smearing of 0.1 eV and the PBE PAW datasets Al, Si and Ni. These cells have no spin, since PBEsol, begun with parallel moments, had kept none over 0.15 μB by the end of its relaxation, though its iterations can lose weak ones. A periodic cell conducts perfectly by itself, so each one's conductivity, as a mean over directions, was summed with an added scattering rate η of 0.1 to 0.5 eV (a Lorentzian's half width), and fitted to 1/(ρ + aη) + cη. The result is the cells' mean ρ, and the extrapolation is our own. The atoms are at rest, so it leaves out phonons, as well as grain boundaries, surfaces, spin–orbit coupling and localisation beyond the cell.", "structures found by": "Three supercells of different shapes each had 69 Ni and 138 Si sites. In each, 25 random Si atoms were replaced by Al. Each cell was shaken and relaxed on the learned potential PET-MAD, and PBEsol then relaxed its atoms and its cell. The disorder is frozen in, and wasn't annealed. We didn't calculate whether the crystal would hold so much, or would hold it in this form, so a real film may instead have other defects, clusters or a second phase.", "our tests": "We compared about 680 of our results with about 3 defects for each 100 sites, in PBEsol, with the dilute limit by another method and program, which they needn't match exactly. In hosts with ample carriers, about 530 defects with no spin gave a median of 0.99 times that limit, with four fifths between 0.78 and 1.22 times, and all between 0.3 and 2.5. Another 70 weak scatterers, whose limit is under 5 µΩ·cm, gave 0.8 to 2.3 times, and 34 that were run with spin 0.2 to 1.9. In semimetals and other hosts with few carriers, 46 gave 0.1 to 3.3 times. That leaves out the cases that we call unresolved and ten whose guests lay in another place, and no larger amount was compared. The functionals share these errors, so their spread is no bound on them.", "lab check": "This method narrowly passed its lab check on crystals. r²SCAN (or PBEsol, for three with moments) was off by a factor of 1.32 on average, where our limit for passing is 1.35, against the measured residual resistivities of 21 crystals with 2 to 26% of vacancies or solutes. It gave 0.6 to 1.3 times the measured value, but 3.5 times for one nitride whose perfect crystal is unstable. It put in the right order all ten pairs that differ only in amount, and whose measured values differ by over 20%. None had interstitials or exchanged atoms, and none was of NiAl, TiN, Ru, Mo, Rh or Ir.", "doubts": ["Some of these results are doubtful; see the notes after them."], "results": {"PBEsol": {"the same for the perfect crystal, which should give zero, µΩ·cm": 0.9, "states at the Fermi level, per eV and atom": 0.19, "the perfect crystal's states there": 0.31}, "LDA": {"the same for the perfect crystal, which should give zero, µΩ·cm": 0.8, "states at the Fermi level, per eV and atom": 0.2, "the perfect crystal's states there": 0.31}}, "the methods' range, as % of their mean": 41, "the resistivity over the number of defects for each 100 of all the sites, µΩ·cm": {"PBEsol": 0.84, "LDA": 0.94}, "each element's rough share of the states at the Fermi level within the atoms' spheres, in r²SCAN, %": {"Ni": 67, "Si": 30, "Al": 3}, "the relaxed cells, in PBEsol": {"density, g/cm³": 4.82, "the perfect crystal's density, g/cm³": 4.87, "swelling over the perfect crystal with as many sites, % by volume (unsure by 0.5 points or more)": 0.6, "the largest principal strain of any cell against the perfect crystal, at equal volumes, % (unsure by up to 2 points)": 0.3, "rms move of the atoms from their sites, Å": 0.05, "shortest and typical distance from an atom of the first element to the nearest of the second, Å": {"Al–Al": [2.66, 2.73], "Al–Ni": [2.32, 2.37], "Al–Si": [2.64, 2.67], "Ni–Ni": [3.66, 3.73], "Ni–Si": [2.26, 2.3], "Si–Si": [2.63, 2.68]}}, "the first cell": {"vectors, Å": [[5.39, -8.084, 8.083], [-10.824, -8.106, -2.686], [8.133, -8.099, -10.823]], "atoms, Å": [["Al", 4.07, -14.87, -6.8], ["Al", -1.35, -17.49, -9.45], ["Al", 1.39, -14.88, -6.76], ["Al", 4.06, -17.51, -4.07], ["Al", -1.35, -12.15, -9.47], ["Al", 1.37, -12.12, -4.06], ["Al", 4.03, -12.15, -1.38], ["Al", 6.76, -9.43, -4.07], ["Al", 1.32, -17.54, -1.36], ["Al", 6.75, -12.15, -1.37], ["Al", -1.34, -17.59, -4.08], ["Al", -1.38, -14.85, -1.35], ["Al", -4.07, -14.85, -1.35], ["Al", 6.77, -9.43, 1.34], ["Al", -4.08, -12.13, -1.36], ["Al", -6.79, -12.14, -4.07], ["Al", -1.35, -12.12, 1.37], ["Al", 4.02, -9.47, 4.04], ["Al", -4.05, -6.76, -1.34], ["Al", -1.35, -4.05, 1.3], ["Al", 1.35, -4.04, 1.35], ["Al", 9.42, -14.83, -4.07], ["Al", 1.34, -20.26, -6.76], ["Al", 4.07, -9.45, -9.47], ["Al", 12.15, -14.84, -4.08], ["Si", 1.37, -14.84, -9.45], ["Si", 4.07, -12.18, -6.79], ["Si", 4.08, -12.12, -9.48], ["Si", 6.78, -9.42, -6.72], ["Si", 6.75, -9.44, -9.49], ["Si", -1.33, -14.83, -9.47], ["Si", 1.35, -17.55, -6.78], ["Si", 4.07, -14.88, -4.11], ["Si", 6.74, -12.15, -4.1], ["Si", 6.73, -12.11, -6.82], ["Si", -1.35, -17.55, -6.76], ["Si", 6.73, -14.82, -1.37], ["Si", 6.77, -14.81, -4.11], ["Si", 9.42, -12.16, -1.35], ["Si", 9.48, -12.16, -4.11], ["Si", 1.35, -17.56, -4.03], ["Si", 6.74, -17.54, -1.36], ["Si", 4.1, -6.76, -6.74], ["Si", 9.43, -14.85, -1.36], ["Si", 1.37, -20.26, -1.35], ["Si", 1.34, -20.23, -4.08], ["Si", 4.04, -17.55, -1.38], ["Si", 1.36, -9.46, -6.78], ["Si", -1.31, -14.83, -6.72], ["Si", 1.36, -12.17, -6.74], ["Si", 4.08, -9.44, -4.07], ["Si", 4.06, -9.45, -6.79], ["Si", -4.05, -14.85, -6.7], ["Si", -4.04, -14.82, -9.45], ["Si", -1.33, -12.17, -6.76], ["Si", 1.36, -14.81, -4.08], ["Si", 4.06, -12.11, -4.05], ["Si", 6.76, -9.48, -1.39], ["Si", -1.33, -14.87, -4.05], ["Si", 4.03, -14.84, 1.32], ["Si", 4.03, -14.82, -1.39], ["Si", 6.75, -12.12, 1.33], ["Si", -1.37, -17.55, -1.37], ["Si", 1.29, -14.86, -1.36], ["Si", 6.73, -14.84, 1.32], ["Si", -6.73, -12.17, -6.72], ["Si", 9.46, -12.15, 1.35], ["Si", -4.03, -9.45, -6.75], ["Si", -4.04, -12.16, -6.74], ["Si", -1.34, -9.44, -4.08], ["Si", -1.37, -9.43, -6.77], ["Si", 1.34, -6.77, -4.09], ["Si", -1.34, -12.14, -4.06], ["Si", 1.37, -9.41, -1.36], ["Si", 1.35, -9.44, -4.09], ["Si", 4.03, -6.74, -1.35], ["Si", 4.06, -6.75, -4.07], ["Si", -4.06, -12.16, -4.03], ["Si", 1.31, -12.18, 1.32], ["Si", 1.36, -12.13, -1.39], ["Si", 4.05, -9.43, 1.37], ["Si", 4.07, -9.42, -1.33], ["Si", -4.06, -14.84, -4.04], ["Si", -1.37, -12.16, -1.34], ["Si", 1.31, -14.85, 1.36], ["Si", 4.06, -12.12, 4.01], ["Si", 4.02, -12.15, 1.3], ["Si", 6.74, -9.44, 4.03], ["Si", -1.39, -14.83, 1.36], ["Si", 1.35, -4.06, -4.07], ["Si", -6.76, -9.48, -4.07], ["Si", -1.39, -17.54, 1.35], ["Si", -4.03, -6.77, -4.02], ["Si", -4.05, -9.45, -4.07], ["Si", -1.36, -6.78, -1.37], ["Si", -1.34, -6.74, -4.06], ["Si", 1.39, -4.07, -1.34], ["Si", -1.34, -9.47, 1.36], ["Si", -1.34, -9.45, -1.38], ["Si", 1.37, -6.73, 1.37], ["Si", 1.37, -6.77, -1.38], ["Si", -6.78, -12.15, -1.35], ["Si", -4.06, -9.47, -1.35], ["Si", 1.33, -9.47, 4.02], ["Si", 1.36, -9.43, 1.33], ["Si", 4.04, -6.76, 4.08], ["Si", 4.07, -6.73, 1.36], ["Si", -4.06, -12.12, 1.35], ["Si", -1.4, -14.85, 4.04], ["Si", -4.05, -4.07, -1.36], ["Si", 1.33, -12.14, 4.04], ["Si", 4.04, -9.43, 6.71], ["Si", -4.1, -14.85, 4.04], ["Si", -4.06, -14.84, 1.32], ["Si", -1.38, -12.15, 4.04], ["Si", -9.48, -9.46, -4.04], ["Si", -6.74, -6.73, -1.36], ["Si", -6.78, -9.43, -1.34], ["Si", 4.07, -14.87, -9.49], ["Si", -1.32, -4.06, -1.35], ["Si", -9.48, -9.45, -1.31], ["Si", -4.06, -9.47, 1.34], ["Si", 6.77, -14.83, -6.81], ["Si", -1.35, -6.75, 1.33], ["Si", 9.46, -12.11, -6.79], ["Si", 1.32, -17.55, -9.49], ["Si", 4.03, -20.22, -6.77], ["Si", 6.77, -17.55, -4.08], ["Si", -1.34, -9.43, 4.04], ["Si", 1.33, -6.72, 4.05], ["Si", -6.77, -12.15, 1.37], ["Si", 4.05, -17.53, -6.75], ["Si", 6.76, -20.23, -4.09], ["Si", 9.41, -17.51, -4.08], ["Si", 12.16, -14.86, -1.4], ["Si", 4.05, -20.23, -4.07], ["Si", -1.35, -14.85, -12.18], ["Si", 1.36, -12.16, -9.43], ["Ni", 0.05, -16.12, -10.86], ["Ni", 2.7, -13.46, -10.8], ["Ni", 5.41, -10.79, -10.92], ["Ni", 0.0, -18.89, -8.13], ["Ni", 2.71, -16.28, -8.2], ["Ni", 5.41, -13.51, -8.17], ["Ni", 8.08, -10.74, -8.1], ["Ni", 2.71, -18.88, -5.41], ["Ni", 5.51, -16.2, -5.45], ["Ni", 8.07, -13.45, -5.5], ["Ni", 5.48, -18.89, -2.72], ["Ni", 8.01, -16.18, -2.7], ["Ni", 10.77, -13.48, -2.63], ["Ni", -2.72, -13.53, -10.86], ["Ni", -2.69, -16.08, -8.07], ["Ni", 0.01, -13.5, -8.1], ["Ni", 2.69, -10.83, -8.08], ["Ni", 5.45, -8.07, -8.07], ["Ni", 0.03, -16.21, -5.41], ["Ni", 2.76, -13.47, -5.39], ["Ni", 5.37, -10.81, -5.46], ["Ni", -0.01, -18.99, -2.68], ["Ni", 2.69, -16.12, -2.7], ["Ni", 5.4, -13.55, -2.78], ["Ni", 8.14, -10.86, -2.79], ["Ni", 5.38, -16.18, -0.02], ["Ni", 8.12, -13.53, 0.05], ["Ni", -5.39, -13.51, -8.07], ["Ni", -2.69, -10.81, -8.04], ["Ni", -2.69, -13.49, -5.38], ["Ni", -0.03, -10.75, -5.46], ["Ni", 2.71, -8.1, -5.43], ["Ni", -2.71, -16.21, -2.78], ["Ni", -0.01, -13.47, -2.71], ["Ni", 2.71, -10.68, -2.71], ["Ni", 5.37, -8.06, -2.69], ["Ni", -0.04, -16.2, 0.08], ["Ni", 2.63, -13.54, 0.01], ["Ni", 5.36, -10.78, 0.02], ["Ni", 5.38, -13.49, 2.66], ["Ni", 8.15, -10.83, 2.73], ["Ni", -5.36, -10.78, -5.43], ["Ni", -2.68, -8.08, -5.39], ["Ni", -5.46, -13.52, -2.74], ["Ni", -2.67, -10.76, -2.75], ["Ni", 0.0, -8.1, -2.74], ["Ni", 2.67, -5.45, -2.77], ["Ni", -2.71, -13.47, 0.07], ["Ni", 0.04, -10.75, -0.05], ["Ni", 2.7, -8.07, 0.02], ["Ni", -2.74, -16.2, 2.7], ["Ni", 0.0, -13.53, 2.76], ["Ni", 2.64, -10.85, 2.64], ["Ni", 5.36, -8.07, 2.74], ["Ni", 5.44, -10.83, 5.41], ["Ni", -8.12, -10.73, -2.69], ["Ni", -5.43, -8.13, -2.74], ["Ni", -2.65, -5.37, -2.73], ["Ni", -5.46, -10.76, 0.02], ["Ni", -2.66, -8.16, 0.01], ["Ni", 0.03, -5.49, -0.07], ["Ni", -5.36, -13.49, 2.66], ["Ni", -2.73, -10.75, 2.75], ["Ni", 0.01, -8.09, 2.68], ["Ni", 2.74, -5.41, 2.73], ["Ni", -2.73, -13.49, 5.38], ["Ni", -0.02, -10.81, 5.38], ["Ni", 2.61, -8.13, 5.36], ["Ni", -10.8, -8.14, -2.67]]}, "notes_on_the_results": {"doubts": ["In r²SCAN, PBEsol and LDA the cells differ so much that the value is over 15% unsure.", "In r²SCAN, PBEsol and LDA a higher range of η moves the value by over 20%.", "In r²SCAN the cells have so few levels near the Fermi level that the extrapolation is doubtful.", "The perfect crystal should give zero, but gives 1.5 µΩ·cm in r²SCAN, as the fit can take low transitions between a crystal's own bands for scattering. This value may be too high by about as much.", "The methods differ by over 30%."]}, "run_times": ["relaxations with the learned potential PET-MAD, and not DFT, 4 runs (207 atoms): 26 to 50 s each on 4 vCPUs (AMD EPYC, Intel Xeon).", "PBEsol test for moments, in VASP, 4 runs (207 atoms): 875 to 1,670 s each on 32 vCPUs (AMD EPYC, Intel Xeon).", "PBEsol relaxation, in VASP, 4 runs (207 atoms): 783 to 2,001 s each on 32 vCPUs (AMD EPYC).", "r²SCAN single point with optical matrix elements, in VASP, 6 runs (207 atoms): 1,593 to 3,221 s each on 32 vCPUs (AMD EPYC, Intel Xeon).", "PBEsol single point with optical matrix elements, in VASP, 6 runs (207 atoms): 1,306 to 4,144 s each on 32 vCPUs (AMD EPYC, Intel Xeon).", "LDA single point with optical matrix elements, in VASP, 6 runs (207 atoms): 1,114 to 2,445 s each on 32 vCPUs (AMD EPYC)."]}